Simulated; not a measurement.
{"formula": "Zn2Te3O8", "space_group": "C2/c", "property": "point defect", "of": {"defect": "interstitial O"}, "method": {"name": "r²SCAN supercell at one k-point, searched from several starting structures in PBEsol, corrected for its size, and set against HSE06's band edges", "program": "VASP 6.6.1, with our DFT code for the band edges and the permittivity, and pydefect 0.10.1 for the correction", "known_error": "This sort of defect wasn't checked systematically, but donors' levels deeper than 0.1 eV were 0.4 eV from measured ones on average, and anion vacancies' 0.6 eV; formation energies were 0.5 eV off for Schottky and Frenkel pairs, nearly all in halides, and a like calculation of neutral oxygen vacancies was 0.8 eV off."}, "notes": ["Charges from 0 to −2 were calculated, in a supercell of 78 atoms whose images lie 10.0 Å apart. There, at one mean-value k-point, away from Γ, VASP relaxed nine defect structures with PBEsol, and then, with r²SCAN, the best at each charge that the defect held. A relaxation stops, often at its first step in the second functional, once it is predicted to gain under 4 meV more in the first or 8 meV in the second, and that gain is counted. One that runs out of steps may have up to 50 meV left. The size correction (after Kumagai and Oba) uses a static permittivity of 10 to 29 by axis.", "Only its likeliest places were calculated, so a lower one may have been missed. Only the nearest neighbours are listed, so longer bonds may be left out. HSE06 often makes so wide a gap too narrow, by a few tenths of an eV or, in the widest, by over 2 eV, so levels may lie further from one edge or both than is given, and one just inside the true gap may be missed. The edges' error also passes into the formation energies of charged states, and of those with a shallow or localised carrier.", "The remaining notes are on the crystal's structure and ground state.", "The gap in r²SCAN is typically 20 to 30% too narrow, by our tests."], "structure": {"cell": {"a": 12.696, "b": 5.192, "c": 11.833, "beta": 99.71}, "sites": [["Zn", "8f", 0.2275, 0.2197, 0.3427], ["Te", "4e", 0, 0.8664, 0.25], ["Te", "8f", 0.1368, 0.2035, 0.0534], ["O", "8f", 0.0815, 0.0908, 0.3545], ["O", "8f", 0.1133, 0.1037, 0.6411], ["O", "8f", 0.1971, 0.388, 0.1863], ["O", "8f", 0.2355, 0.5179, 0.4624]], "relaxed_in": "r²SCAN", "starting_structure": "a measured one from the Crystallography Open Database"}, "values": {"host_band_gap_eV": 4.75, "stable_charges": [0, -2], "further_charges_may_be_stable": true, "transition_levels": [{"charges": "0/-2", "above_valence_band_eV": 2.61, "below_conduction_band_eV": 2.14}], "formation_energy_with_fermi_level_at_valence_band_top_eV": {"0": 1.16, "-2": 6.38}, "formation_energy_with_fermi_level_in_mid_gap_eV": 1.16, "growth_for_these_energies": {"favours_the_defect": "most", "chemical_potentials_from_elements_at_0_K_eV": {"O": -1.1}, "in_equilibrium_with": ["O₂ gas at 1000 K and 1 bar"]}, "opposite_growth": {"chemical_potentials_from_elements_at_0_K_eV": {"O": -1.68}, "in_equilibrium_with": ["elemental Te", "solid ZnTeO₃ from the Materials Project"], "adds_to_formation_energy_eV": 0.58}}, "ground_state": {"method": "r²SCAN", "program": "our DFT code", "energy_above_hull_meV_per_atom": 0, "magnetic_order": "none"}, "notes_on_the_results": {"notes": ["Aligned by the mean electrostatic potential, HSE06's valence-band top lies 0.59 eV below r²SCAN's, and its conduction-band bottom 0.30 eV above r²SCAN's, whose gap is 3.87 eV with the supercell's settings. These values leave out spin–orbit coupling, which narrows the ground state's gap by 0.03 eV. Unless it is said below, a deep level stays put while those edges move, so its depth changes by that edge's shift.", "The level (0/−2) takes more than one electron at once (negative U), and there the charge −1 lies 0.35 eV higher with its hole self-trapped (and its self-interaction taken out).", "At a charge of −2, it has 1 Te at 1.84 Å. At a charge of 0, it has 1 Te at 1.80 Å.", "From its element at 0 K, whatever else that would form, it costs 1.10 eV less.", "The following capture's numbers are only for information, and aren't settled, since one of its two states is never stable. At a charge of −1 the defect can capture an electron from the conduction-band bottom, which frees 2.49 eV. The atoms then move, by 5.4 amu^½ Å in mass-weighted distance, and give 1.40 eV to phonons, so the emission peaks at 1.09 eV. Of that relaxation, 0.41 eV is the correction for the cell's size, mostly for the ions' polarisation beyond it. The motion and its forces are only those within the cell. By the forces that set off that motion, the phonons' mean energy is 50 meV, and so the Huang–Rhys factor is 28. That makes the band 0.62 eV wide at half its height in the cold, and 0.72 eV at 300 K. The two states' parabolas cross 0.21 eV up, which is the classical barrier to capture without light. Any error in HSE06's gap passes into these energies. This capture is at the level (−1/−2), 2.26 eV above the valence-band top and 2.49 eV below the conduction-band bottom. That isn't among the levels above, since the state at a charge of −1 misses being stable by 0.35 eV where it comes nearest. In that state the hole traps itself. 26% of its orbital is on one O, with 25% on one Te and 23% in all on two more O nearby. The first O's bond to Te, of 1.84 Å, hardly changes. Two other bonds of 2.47 to 2.57 Å, each between one O and one Te, shorten by between 0.21 and 0.38 Å.", "No run was made at a positive charge, since the search stops where PBEsol shows no level of the defect's own for more holes, so such a state isn't ruled out.", "With the Fermi level at the valence-band top, the formation energy is 4.12 eV at a charge of −1. By these runs that charge is never stable.", "O₂ is taken as no richer than at 1000 K and 1 bar, and all else is at 0 K. With the Fermi level less than 1.56 eV below the conduction-band bottom its energy is below zero, so it would form until it had pushed the Fermi level back."]}, "run_times": {"this_property": ["Our DFT code, r²SCAN single point (26 atoms, 24 k-points): 10 s on 4 vCPUs (AMD EPYC 9R45).", "Our DFT code, HSE06 single point with band energies (26 atoms, 16 k-points, bands at 4 k-points): 2.2 min on 16 vCPUs (AMD EPYC).", "Our DFT code, r²SCAN single point with band energies (26 atoms, 60 k-points, bands at 4 k-points): 21 s on 4 vCPUs (Intel Xeon 6975P-C).", "Our DFT code, r²SCAN DFPT Γ-point phonons, permittivity and Born charges with their ground state (26 atoms, 24 k-points, further k-points of its own for the field's response): 78 s on 16 vCPUs (Intel Xeon).", "pydefect, finite-size charge corrections, 11 runs: 2 to 9 s each on 4 vCPUs (AMD EPYC), summing to 50 s.", "Its runs, timed or not, include those on the perfect crystal, and any on an element, but not those behind its hull of competing phases."]}}